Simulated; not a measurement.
{"material": "amorphous SiO₂/largely crystalline HfO₂ with an oxide layer of 75% Ce and 25% Tc", "family": "dipole layers between amorphous silica and largely crystalline hafnia", "design": {"dopant": "Ce", "codopant": "Tc", "share": 25}, "added_cations_1e14_per_cm2": {"Ce": 5.44, "Tc": 1.81}, "method": "Learned potentials made this structure. NEP89 quenched the two films, and PET-MAD relaxed them, and then, with every mass set to 25 u, melted the middle of the stack at 5000 K, held it at 3200 K for 4.5 ps, cooled it to 1400 K in 9 ps and then to 100 K, and relaxed it. r²SCAN at 500 eV (PAW, Γ point, dipole correction) then relaxed it for up to 12 steps, towards 0.12 eV/Å. Atoms tagged 0 stayed where the potentials put them, and those tagged 2 moved as one body. The undoped stacks' and crystalline oxides' values were calculated beforehand in the DFT code, with the same PAW files. A threshold shift is the vacuum step of a blank, which is the same stack with a layer of HfO₂, less this stack's. In trials with Tc alone, no chain of bonds joined the silica to the hafnia in 8 of 11 cells. The shift of such a cell is that of two separate faces with the oxide between them, and not of a bonded gate stack.", "check_against_measurements": "This method missed its check: for six elements, differences between mean shifts were 0.32 V off, where 0.25 was allowed and predicting no change gives 0.44. That supports a large change's direction, and not its size. The other quantities are unchecked. No measured shift was compared for Ce. No measured shift was compared for Tc.", "limits": "There is no silicon channel, gate metal or fixed charge, and the layer was put at the interface by hand. The potentials have no explicit long-range electrostatics. PET-MAD's energies favour large dipoles more than r²SCAN's do, so it probably exaggerates differences between layers. The slab's free faces can set its gap. The melt's height is fixed by an assumed volume for each oxide, which the added thickness mostly repeats.", "note": "This is one small glass. Its step scatters from glass to glass by 0.6 to 1.2 V, depending on the layer, so only the mean of many is a prediction. A state's shares are as the DFT code divides it among the atoms, and another division would give other shares.", "zero_of_the_shifts": "The blank only adds HfO₂ to HfO₂, which should shift nothing, yet its vacuum step lies 0.26 ± 0.05 V from that of the stack with no layer, for an unknown cause. So the zero of these shifts is unsure by about that much, and those from the blank were mostly more negative than the measured ones.", "threshold_shift_of_all_cells_V": {"mean": -0.52, "standard_error": 0.061, "cells": 114, "mean_from_the_stack_with_no_layer": -0.253}, "r2SCAN": {"vacuum_step_hafnia_less_silica_eV": -0.855, "slab_gap_eV": 0.742, "highest_filled_state_shares": {"O": 0.95, "Si": 0.0, "Hf": 0.05, "Tc": 0.0, "Ce": 0.0}, "lowest_empty_state_shares": {"O": 0.47, "Si": 0.01, "Hf": 0.0, "Tc": 0.45, "Ce": 0.07}, "threshold_shift_V": -0.825, "largest_force_left_eV_per_angstrom": 0.116, "dopants": {"Ce": {"effective_coordination_number": 5.13, "oxygen_bond_angstrom": 2.227, "share_of_its_oxygens_on_Si": 0.4, "share_of_its_oxygens_on_Hf": 0.44}, "Tc": {"effective_coordination_number": 4.05, "oxygen_bond_angstrom": 1.733, "share_of_its_oxygens_on_Si": 0.11, "share_of_its_oxygens_on_Hf": 0.44}}, "Si_O_Si_bridges": 40, "oxygens_on_one_Si": 16, "O_O_bonds": 0}, "structure_from_the_learned_potentials": {"cell_angstrom": [10.5, 10.5, 30.0], "elements": "O O Si O O Si O Si Si O O O Si O O O O O O O O O O Si O O O O O Si Si O Si Si O O O O Si O O O O Si Si O Si Si Si O O Si Si O Si O O O Si O O O Si O Si O O Si O O O Si O O Hf O O O Hf O Hf O O O O O O Hf O O Hf O O O O O Hf O Hf O Hf O Hf O Hf Hf O Hf Hf Hf O Hf O O Hf O O Hf O Hf O Hf O O O O O O O O Hf Hf O Hf O O O O Hf O Hf O O O O O O Tc O Ce O Ce O O O O Ce O O O O Tc Ce Ce Ce O O O O O O", "tags": "101110010000011110111100011001100101111000100010100000101101001000011010121221211211122112111121122211222212222121212122112212211112111222211212111111111111111111111111111", "positions_angstrom": [[6.517, 6.669, 10.722], [4.267, 9.809, 8.652], [5.127, 10.104, 15.335], [0.194, 2.661, 16.068], [3.816, 9.326, 15.987], [1.011, 0.326, 6.605], [6.202, 9.382, 6.732], [9.227, 9.102, 12.5], [4.406, 6.244, 7.074], [1.91, 1.123, 5.504], [3.037, 5.492, 7.465], [6.726, 3.792, 5.044], [10.164, 8.204, 6.492], [1.08, 6.885, 9.989], [7.946, 8.578, 11.575], [8.315, 3.511, 15.368], [0.419, 4.741, 12.634], [7.624, 4.59, 7.462], [2.288, 9.19, 10.31], [8.879, 0.155, 12.622], [7.46, 1.907, 11.282], [2.774, 1.249, 9.898], [8.337, 10.475, 7.723], [10.288, 6.881, 9.034], [7.386, 8.302, 8.771], [2.109, 3.818, 9.263], [9.385, 8.53, 14.031], [5.408, 3.419, 7.326], [9.9, 5.67, 8.028], [1.45, 8.038, 11.109], [8.116, 1.569, 12.748], [10.489, 1.35, 7.311], [3.357, 1.663, 6.03], [2.35, 2.728, 10.506], [8.288, 2.269, 6.391], [6.146, 4.323, 12.369], [3.411, 3.174, 11.657], [2.213, 7.262, 12.302], [7.737, 7.712, 10.229], [9.252, 4.658, 5.54], [2.946, 2.609, 7.311], [0.332, 9.541, 5.879], [5.316, 6.695, 13.338], [2.288, 4.052, 7.64], [7.985, 3.82, 6.072], [8.599, 2.178, 9.026], [7.952, 3.0, 10.226], [4.647, 9.438, 7.111], [2.781, 10.284, 9.215], [0.233, 6.815, 5.857], [1.908, 10.267, 7.829], [6.268, 4.406, 8.315], [8.918, 1.454, 7.629], [4.84, 5.424, 5.708], [2.619, 9.814, 16.989], [10.433, 8.205, 8.107], [0.847, 2.568, 11.169], [6.63, 3.839, 9.757], [7.622, 9.087, 7.386], [9.05, 6.841, 10.063], [4.16, 0.255, 6.258], [5.475, 5.844, 8.282], [9.14, 2.222, 15.964], [4.175, 7.852, 6.864], [10.364, 5.351, 6.496], [8.543, 8.26, 6.333], [1.026, 4.237, 6.639], [10.231, 3.479, 11.917], [9.359, 2.613, 12.987], [4.233, 2.712, 5.114], [9.08, 3.982, 10.843], [5.255, 3.833, 5.729], [0.267, 4.49, 21.236], [6.681, 0.857, 24.895], [7.109, 2.432, 20.573], [6.684, 4.357, 24.905], [1.43, 0.855, 24.896], [5.96, 0.428, 16.431], [2.725, 9.598, 24.527], [0.524, 0.812, 21.296], [9.504, 4.298, 19.33], [9.451, 2.605, 23.136], [5.54, 0.889, 21.238], [0.287, 9.481, 19.198], [3.232, 9.922, 20.084], [9.122, 7.857, 24.948], [6.729, 6.104, 22.944], [5.218, 7.156, 15.835], [9.006, 2.824, 20.633], [6.726, 9.607, 22.938], [1.408, 6.236, 20.788], [7.806, 0.551, 19.953], [0.175, 7.841, 21.306], [5.312, 8.196, 21.238], [6.73, 2.614, 22.942], [0.038, 6.222, 19.2], [9.567, 8.07, 18.82], [1.478, 6.101, 22.944], [2.728, 2.601, 24.529], [6.682, 7.858, 24.897], [6.793, 9.462, 20.82], [2.669, 7.783, 20.999], [7.977, 9.604, 24.522], [4.198, 9.6, 23.136], [0.064, 0.855, 23.422], [7.978, 2.603, 24.526], [5.986, 8.79, 14.941], [7.978, 6.104, 24.529], [2.726, 6.099, 24.531], [0.063, 7.854, 23.423], [3.871, 7.851, 24.954], [4.303, 0.973, 19.515], [3.876, 4.35, 24.956], [0.527, 3.118, 18.905], [5.312, 7.852, 23.426], [8.016, 8.172, 19.996], [4.2, 6.102, 23.143], [9.838, 9.431, 15.794], [1.429, 7.851, 24.899], [0.066, 4.354, 23.426], [2.311, 4.482, 17.193], [1.406, 9.482, 20.837], [9.122, 0.852, 24.947], [9.449, 9.605, 23.13], [4.818, 7.272, 17.702], [3.87, 0.846, 24.949], [1.48, 2.611, 22.942], [2.855, 4.617, 21.108], [2.839, 6.148, 19.177], [0.77, 5.75, 15.183], [4.116, 8.04, 19.532], [5.317, 4.354, 23.43], [5.23, 3.26, 15.735], [1.142, 2.619, 20.749], [1.233, 10.008, 16.154], [4.202, 2.604, 23.142], [1.476, 9.602, 22.94], [9.126, 4.352, 24.95], [5.312, 0.852, 23.424], [7.377, 4.069, 19.233], [7.208, 0.349, 17.963], [1.433, 4.354, 24.904], [4.414, 3.985, 18.518], [9.45, 6.104, 23.14], [5.383, 3.818, 21.111], [8.307, 2.022, 17.387], [6.793, 5.9, 15.911], [6.533, 5.972, 12.404], [3.396, 6.438, 15.306], [2.201, 5.466, 13.555], [5.217, 6.135, 20.024], [2.232, 2.66, 16.429], [8.555, 9.422, 17.415], [5.644, 9.695, 19.039], [3.099, 0.745, 17.641], [2.834, 3.41, 14.44], [6.628, 3.795, 17.118], [2.517, 8.548, 18.003], [2.981, 2.224, 20.184], [4.416, 0.579, 14.243], [8.046, 6.106, 13.16], [4.27, 4.724, 20.044], [1.944, 6.494, 17.089], [9.107, 5.682, 15.533], [4.783, 2.53, 13.594], [0.084, 8.766, 11.672], [6.833, 1.738, 13.695], [5.976, 1.952, 18.765], [9.122, 0.732, 15.332], [10.154, 7.569, 16.794], [8.976, 4.985, 17.433]]}, "structure_after_r2SCAN": {"cell_angstrom": [10.5, 10.5, 30.0], "elements": "O O Si O O Si O Si Si O O O Si O O O O O O O O O O Si O O O O O Si Si O Si Si O O O O Si O O O O Si Si O Si Si Si O O Si Si O Si O O O Si O O O Si O Si O O Si O O O Si O O Hf O O O Hf O Hf O O O O O O Hf O O Hf O O O O O Hf O Hf O Hf O Hf O Hf Hf O Hf Hf Hf O Hf O O Hf O O Hf O Hf O Hf O O O O O O O O Hf Hf O Hf O O O O Hf O Hf O O O O O O Tc O Ce O Ce O O O O Ce O O O O Tc Ce Ce Ce O O O O O O", "tags": "101110010000011110111100011001100101111000100010100000101101001000011010121221211211122112111121122211222212222121212122112212211112111222211212111111111111111111111111111", "positions_angstrom": [[6.443, 6.735, 10.688], [4.267, 9.809, 8.652], [4.981, 10.286, 14.987], [-0.072, 3.019, 15.83], [3.654, 9.54, 15.674], [1.011, 0.326, 6.605], [6.202, 9.382, 6.732], [9.191, 9.165, 12.434], [4.406, 6.244, 7.074], [1.91, 1.123, 5.504], [3.037, 5.492, 7.465], [6.726, 3.792, 5.044], [10.164, 8.204, 6.492], [1.072, 6.9, 9.995], [7.924, 8.637, 11.516], [8.132, 3.939, 15.056], [0.347, 4.806, 12.594], [7.624, 4.59, 7.462], [2.276, 9.217, 10.31], [8.894, 0.223, 12.533], [7.427, 1.916, 11.249], [2.76, 1.276, 9.901], [8.337, 10.475, 7.723], [10.288, 6.881, 9.034], [7.386, 8.302, 8.771], [2.083, 3.832, 9.254], [9.236, 8.635, 13.992], [5.408, 3.419, 7.326], [9.9, 5.67, 8.028], [1.44, 8.064, 11.107], [8.07, 1.606, 12.723], [10.489, 1.35, 7.311], [3.357, 1.663, 6.03], [2.303, 2.754, 10.498], [8.288, 2.269, 6.391], [6.099, 4.328, 12.247], [3.334, 3.269, 11.65], [2.212, 7.309, 12.296], [7.734, 7.72, 10.214], [9.252, 4.658, 5.54], [2.946, 2.609, 7.311], [0.332, 9.541, 5.879], [5.007, 6.602, 13.214], [2.288, 4.052, 7.64], [7.985, 3.82, 6.072], [8.599, 2.178, 9.026], [7.937, 3.004, 10.208], [4.647, 9.438, 7.111], [2.782, 10.303, 9.216], [0.233, 6.815, 5.857], [1.908, 10.267, 7.829], [6.268, 4.406, 8.315], [8.918, 1.454, 7.629], [4.84, 5.424, 5.708], [2.49, 10.124, 16.671], [10.433, 8.205, 8.107], [0.805, 2.602, 11.16], [6.611, 3.84, 9.751], [7.622, 9.087, 7.386], [9.031, 6.828, 10.057], [4.16, 0.255, 6.258], [5.475, 5.844, 8.282], [8.882, 2.605, 15.647], [4.175, 7.852, 6.864], [10.364, 5.351, 6.496], [8.543, 8.26, 6.333], [1.026, 4.237, 6.639], [10.188, 3.527, 11.89], [9.307, 2.665, 12.953], [4.233, 2.712, 5.114], [9.045, 4.013, 10.806], [5.255, 3.833, 5.729], [0.008, 4.949, 20.953], [6.442, 1.355, 24.615], [6.865, 2.888, 20.309], [6.445, 4.854, 24.625], [1.191, 1.353, 24.615], [5.75, 0.667, 16.091], [2.486, 10.095, 24.246], [0.432, 1.341, 20.998], [9.267, 4.72, 19.142], [9.212, 3.102, 22.856], [5.293, 1.378, 20.944], [0.123, 9.961, 18.888], [3.015, 10.401, 19.815], [8.884, 8.354, 24.667], [6.49, 6.601, 22.663], [4.999, 7.464, 15.688], [8.755, 3.239, 20.398], [6.487, 10.104, 22.658], [1.214, 6.693, 20.546], [7.568, 1.015, 19.654], [-0.069, 8.327, 20.971], [5.101, 8.697, 20.98], [6.491, 3.111, 22.661], [-0.13, 6.652, 18.943], [9.39, 8.519, 18.698], [1.239, 6.599, 22.663], [2.489, 3.098, 24.249], [6.443, 8.356, 24.616], [6.584, 9.95, 20.572], [2.444, 8.26, 20.736], [7.738, 10.101, 24.241], [3.959, 10.097, 22.856], [-0.175, 1.352, 23.141], [7.739, 3.1, 24.245], [5.833, 8.962, 14.629], [7.739, 6.601, 24.248], [2.488, 6.596, 24.25], [-0.176, 8.351, 23.142], [3.632, 8.348, 24.673], [4.13, 1.387, 19.198], [3.637, 4.847, 24.675], [0.272, 3.508, 18.649], [5.073, 8.349, 23.145], [7.8, 8.634, 19.806], [3.961, 6.599, 22.862], [9.656, 9.785, 15.639], [1.191, 8.348, 24.618], [-0.172, 4.852, 23.146], [2.026, 4.899, 17.099], [1.202, 9.974, 20.556], [8.883, 1.349, 24.666], [9.21, 10.103, 22.85], [4.782, 7.718, 17.554], [3.631, 1.343, 24.668], [1.241, 3.108, 22.662], [2.541, 4.953, 20.799], [2.66, 6.572, 18.968], [0.565, 6.106, 15.048], [3.944, 8.487, 19.304], [5.078, 4.851, 23.149], [5.219, 3.698, 15.36], [1.07, 3.148, 20.475], [1.071, 10.33, 15.896], [3.964, 3.101, 22.862], [1.237, 10.1, 22.659], [8.887, 4.85, 24.669], [5.073, 1.349, 23.143], [7.16, 4.546, 19.041], [6.972, 0.743, 17.66], [1.194, 4.851, 24.624], [4.315, 4.582, 18.155], [9.211, 6.602, 22.859], [5.089, 4.228, 20.8], [8.034, 2.423, 17.062], [6.622, 6.268, 15.754], [6.315, 5.995, 12.328], [3.193, 6.68, 15.271], [2.113, 5.512, 13.578], [4.954, 6.574, 19.894], [1.824, 2.993, 16.606], [8.363, 9.82, 17.234], [5.435, 10.152, 18.772], [3.014, 1.042, 17.288], [2.656, 3.574, 14.55], [6.494, 4.243, 16.913], [2.374, 8.924, 17.75], [2.777, 2.775, 19.513], [4.288, 0.653, 13.812], [7.779, 6.29, 13.109], [4.017, 5.168, 19.734], [1.621, 6.898, 16.927], [8.929, 6.11, 15.316], [4.69, 2.675, 13.55], [0.062, 8.777, 11.664], [6.773, 1.8, 13.64], [5.759, 2.395, 18.421], [8.926, 1.064, 15.115], [9.954, 7.957, 16.651], [8.802, 5.327, 17.206]]}, "run_times": ["melt and quench of 2 cells with the learned potential PET-MAD, 64 runs (171 atoms): 2,659 to 7,281 s each on 4 vCPUs (AMD EPYC, Intel Xeon).", "r²SCAN relaxation, 127 runs (171 atoms): 703 to 15,956 s each on 16 vCPUs (AMD EPYC, Intel Xeon).", "HSE06 single point, 4 runs (171 atoms): 905 to 3,491 s each on 16 vCPUs (AMD EPYC, Intel Xeon).", "r²SCAN relaxation, with no result as it passed its time limit: 21,604 s on 16 vCPUs (AMD EPYC)."]}